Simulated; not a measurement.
{"film": "amorphous In–Ga–Zn oxide (In:Ga:Zn = 10:1:1)", "defect": "an oxygen vacancy", "method": "Plane-wave PAW DFT in VASP 6.6.1, with the potentials In_d, Ga_d_GW, Zn, O and H, at 450 eV, in a periodic amorphous cell of about 72 metal atoms, made self-consistent at the one k-point (¼, ¼, ¼). Each run begins with a rough one in PBEsol, which in a charged cell gives a BRMIX warning, as it starts from neutral atoms. Every run is a single point at a structure that r²SCAN relaxed in our DFT code, in a cell that a learned potential had quenched. A defect's structure is a minimum from a search about one site. It needn't be the lowest there, nor its charge the stable one. The cell has one defect for about 100 O, and a uniform background cancels any charge. Its O are matched to the perfect film's by the least movement, which also names any vacant site, and a distance from the defect is from the nearest of that site and its H. r²SCAN and LAK are meta-GGAs, and HSE06 is a screened hybrid. A quadrupole coupling, as NMR sees it, is C_Q = eQV_zz/h, where V_zz is the largest principal value in size of the electric field gradient at the nucleus, with the atoms at rest and no spin. η is that tensor's asymmetry, from 0 to 1, and near 1 the sign of C_Q means little. Q is 2.85783 for ²H, −25.58 for ¹⁷O, 772 for ¹¹⁵In, 107 for ⁷¹Ga and 122 for ⁶⁷Zn, in mb (Pyykkö, Mol. Phys. 116, 1328, 2018), the last good to 8%. The cores are frozen, so their polarisation is left out. The atoms described are any H, any hydroxyl's O, the nearest metal to any H on metal and, where electrons are trapped, the nearby metal or pair of metals whose spheres gain most s electrons in r²SCAN. Beside an H, those must also match the metals that hold the electrons in our DFT code. If that leaves no O or no metal, the most changed one is added, which is that within 4 Å whose 1s level the defect moves most, up or down. In, Ga and Zn count as bonded to O within 2.65, 2.35 and 2.5 Å, and to H within 2.45, 2.2 and 2.25, and H to O within 1.3.", "film's_making": "The film is modelled by 7 cubic, periodic and stoichiometric cells of 177 atoms, with no surface and no hydrogen of their own. A learned potential cooled each from a melt, at 30 K/ps from 1,900 to 700 K, at no pressure. Most compositions were cooled more slowly, but those like this one then tend to crystallise. 1 more of this film's cells was dropped for beginning to crystallise. r²SCAN relaxed the cells to zero pressure, though a cube keeps a shear stress of about 1 GPa, and aged them: it put a vacancy (neutral, and +2) or a proton at each O, or a hydride beside each metal atom, relaxed, undid that and relaxed again, and kept any form that was over 0.04 eV lower with no O–O or metal–metal bond. A wider search can still find lower ones. A sputtered or ALD film isn't made so, and its structure may differ.", "known_errors": "Against PySCF's r²SCAN with all electrons in 11 small molecules, the gradients at In, Ga and Zn were on average 10 to 12% too small with the usual potentials, and 2 to 4% with semicore ones, which free the next s and p shells. With either they were about 4% too small at O, and 3% too large at H. In four cells of amorphous InGaZnO₄, semicore potentials raised In's by 10%, Ga's by 9% and Zn's by 4%. No value here is corrected for that. In five defects' cells with the usual potentials, a cutoff of 600 eV or four k-points moved an element's in r²SCAN by under 1% on average. No larger cell was tried, and no second code has repeated a film.", "lab_check": "Against seven measured couplings of Zn, Ga and O in crystalline oxides and hydroxides, r²SCAN's median miss was 20%, which misses our bar of 15%, LAK's 20% and HSE06's 18%. r²SCAN's were 20 to 26% too small at three Ga, 43% at the one Zn, and up to 17% too large at three O. With semicore potentials, which we tried afterwards, its median miss was 18%. We found none at In or H, or in a film.", "series": "Quadrupole couplings: oxygen vacancies in amorphous In–Ga–Zn oxide (In:Ga:Zn = 10:1:1)", "cell": {"name": "cell 5, site 176", "atoms_with_no_defect": "In60 Ga6 Zn6 O105", "side_Å": 13.35, "film's_density_g/cm³": 6.57}, "charge": "+2", "metals_about_the_vacant_site_in_the_perfect_film": "In4", "atoms_within_4_Å_of_the_defect_or_described_below,_by_their_numbers_in_this_cell,_xyz_in_Å": "the vacant site: 0.00 0.00 0.00; O 117: 1.78 -0.24 -1.23; In 47: 0.46 -1.88 -1.14; O 89: -1.56 1.66 0.03; In 20: -0.80 1.11 1.93; In 9: 2.20 1.53 -0.20; O 76: 0.94 2.21 1.34; In 42: -0.85 1.10 -2.38; O 88: 0.63 2.35 -1.62; O 113: -0.41 -0.95 -2.78; O 147: -1.81 -0.72 2.26; O 142: 1.28 -1.96 2.11; O 91: -0.32 -3.15 0.23; O 123: 3.30 0.26 1.11; In 22: -0.32 3.48 0.03; O 156: 0.40 0.20 3.54; In 1: 2.41 -0.33 2.89; O 169: 2.32 -2.91 -1.06; In 33: -0.33 -1.82 3.42; Ga 63: -3.30 -1.49 1.47; O 90: -3.91 -0.46 0.01", "nuclei": [{"nucleus": "¹⁷O of atom 117", "is": "the most changed O within 4 Å", "neighbours_(and_how_many_O_each_metal_has)": "In at 2.05 Å (5 O), In at 2.09 Å (6 O), In at 2.10 Å (4 O)", "from_the_defect_Å": 2.18, "in_the_perfect_film": "In at 1.97 Å (5 O), In at 2.10 Å (6 O), In at 2.20 Å (5 O)", "moved_from_there_Å": 0.57, "in_the_perfect_film_in_r²SCAN": {"C_Q_MHz": 3.73, "η": 0.64}, "C_Q_MHz": {"r²SCAN": 6.36, "LAK": 5.95, "HSE06": 6.62}, "η": {"r²SCAN": 0.41, "LAK": 0.47, "HSE06": 0.39}}, {"nucleus": "¹¹⁵In of atom 47", "is": "the most changed metal within 4 Å", "neighbours": "O at 2.03, 2.08, 2.10 and 2.12 Å; nearest metal In at 3.22 Å", "from_the_defect_Å": 2.25, "in_the_perfect_film": "O at 2.08, 2.09, 2.16, 2.19 and 2.20 Å; nearest metal In at 3.17 Å", "moved_from_there_Å": 0.24, "in_the_perfect_film_in_r²SCAN": {"C_Q_MHz": 258, "η": 0.79}, "C_Q_MHz": {"r²SCAN": 422, "LAK": 413, "HSE06": 447}, "η": {"r²SCAN": 0.74, "LAK": 0.74, "HSE06": 0.74}}], "other_atoms_within_4_Å": {"columns": "the atom (and its neighbours), its distance from the defect in Å, C_Q in MHz in the perfect film in r²SCAN, the same here in r²SCAN, LAK and HSE06, and η here in r²SCAN", "rows": ["O 89 (In4) 2.28 -2.62 -1.61 1.39 -1.81 0.92", "In 20 (5 O, was 6 O) 2.37 -153 165 162 174 0.94", "In 9 (6 O) 2.69 -101 -132 -131 -139 0.51", "O 76 (In4) 2.75 -1.17 -1.09 -0.96 -1.20 0.55", "In 42 (5 O) 2.76 241 324 321 342 0.35", "O 88 (In4) 2.92 -1.91 2.31 -2.17 2.43 0.98", "O 113 (In4) 2.97 2.81 4.24 4.06 4.44 0.42", "O 147 (In3Ga) 2.98 -2.85 -2.68 -2.49 -2.80 0.57", "O 142 (In3) 3.15 5.39 4.92 4.51 5.22 0.28", "O 91 (In3) 3.18 5.57 5.05 4.66 5.34 0.66", "O 123 (In3) 3.49 5.02 5.40 4.97 5.73 0.05", "In 22 (6 O) 3.50 153 185 183 195 0.36", "O 156 (In4) 3.57 -1.37 -1.10 -1.07 -1.13 0.72", "In 1 (5 O) 3.78 157 195 193 204 0.55", "O 169 (In2Ga) 3.87 -2.93 -2.95 -2.70 -3.15 0.78", "In 33 (5 O) 3.89 -222 225 222 239 0.89", "Ga 63 (4 O) 3.91 -15.9 -15.9 -16.0 -16.7 0.46", "O 90 (In2Ga) 3.94 4.97 5.29 4.79 5.61 0.35"]}, "run_times": ["r²SCAN ground state, with core levels and field gradients, in VASP, 2 runs (176 to 177 atoms): 717 to 831 s each on 16 vCPUs (AMD EPYC).", "LAK ground state, with core levels and field gradients, in VASP (176 atoms): 873 s on 16 vCPUs (Intel Xeon).", "HSE06 ground state, with core levels and field gradients, in VASP (176 atoms): 4,205 s on 16 vCPUs (Intel Xeon)."]}